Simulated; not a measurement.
{"material": "amorphous Y₀.₆Ga₀.₄O₀.₉₁N₀.₃₉ on 4H-SiC", "family": "amorphous insulators on GaN and silicon carbide", "design": {"channel": "4H-SiC", "host": "Y", "guest": "Ga", "share": 0.4, "nitrogen": 0.3}, "what": "one cell of amorphous Y₀.₆Ga₀.₄O₀.₉₁N₀.₃₉", "formula": "Ga20Y30N20O45", "method": "Quenched from the melt with the learned potential PET-MAD, which also gave the vibrations, and relaxed with its cell in r²SCAN (our DFT code). The gap with vibrations is from one snapshot, so its difference from the gap at rest is noisy. A gap is at Γ. It passes over one filled level for every 20 anions, and up to as many empty ones that are spread over fewer than ten atoms. The optical permittivity is from r²SCAN in VASP.", "check_against_measurements": {"summary": "Barriers for holes were compared with 18 photoemission values from three groups, mostly of simple oxides on GaN. A change of insulator within one group's values was 0.63 eV off, against 1.03 eV for predicting no change, but among the metal oxides alone it was hardly better than predicting no change. Barriers for electrons failed the same check (1.6 eV off, no better than no change), and oxynitrides, the interface's own dipole and the other properties are unchecked.", "properties": {"barrier for holes": {"bar": "missed, with an error in a change of 0.63 eV, where 0.5 was allowed and predicting no change gives 1.03", "least_change_taken_as_resolved": "0.65 eV"}}, "failed": {"barrier for electrons": "an error in a change of 1.63 eV, against a bar of 0.50 and 1.60 for predicting no change"}}, "known_limit": "Against 12 measured cases on GaN and SiC, ten of this method's conduction edges were within about 0.8 eV, as often high as low. MgO's was about 3 eV too low, and that of an oxide of Al and Ti 1.5 eV too high. So a change in the barrier for electrons between insulators was no better than predicting none.", "caveats": ["By our own rule, a cell is partly crystallised if its cations' strongest Bragg peak is over half a perfect crystal's. Glassy ones have 0.15 to 0.4 of it, and some lie between.", "The hybrid's gaps of these glasses can miss those of real films by about 2 eV either way. Silica's is 9.9 eV against a measured 8.9 (Afanas'ev and Stesmans, 2000), and MgO's barriers on GaN are 2.3 eV for holes and 0.1 for electrons, against a measured 1.2 and 2.8 (Supardan and colleagues, 2019)."], "quench_ps": 13.8, "partly_crystallised": false, "density_g_cm3": 5.032, "optical_permittivity_zz": 4.38, "gap_ev": {"r2scan": 2.505, "hse06": 3.309, "dielectric_dependent_pbe0": 3.862, "dielectric_dependent_pbe0_with_vibrations": 3.597}, "cations": {"Ga": {"anions_around": 3.9, "median_bond_angstrom": 1.906}, "Y": {"anions_around": 6.067, "median_bond_angstrom": 2.33}}, "largest_force_left_ev_angstrom": 0.026, "structure_from_learned_potential": {"lattice_angstrom": [[11.89, 0.0, 0.0], [0.0, 11.89, 0.0], [0.0, 0.0, 11.89]], "sites_fractional": [["N", 0.3975, 0.9542, 0.7816], ["Y", 0.7228, 0.8522, 0.5635], ["Y", 0.8033, 0.3397, 0.1445], ["O", 0.7604, 0.5429, 0.1229], ["Y", 0.4216, 0.8283, 0.6306], ["N", 0.4395, 0.2096, 0.8148], ["Y", 0.2544, 0.0587, 0.4954], ["Ga", 0.9075, 0.4832, 0.6625], ["O", 0.4313, 0.6996, 0.3261], ["N", 0.8914, 0.2036, 0.2575], ["N", 0.6404, 0.3132, 0.4334], ["O", 0.9148, 0.8338, 0.5897], ["O", 0.2819, 0.6134, 0.5082], ["O", 0.313, 0.3857, 0.117], ["N", 0.1515, 0.0905, 0.3246], ["Y", 0.2582, 0.9747, 0.0727], ["Y", 0.9216, 0.7443, 0.7629], ["O", 0.0616, 0.33, 0.4058], ["O", 0.2894, 0.1493, 0.0846], ["Y", 0.1441, 0.4652, 0.147], ["Y", 0.5899, 0.0517, 0.1333], ["Ga", 0.972, 0.4497, 0.3484], ["Y", 0.47, 0.782, 0.1623], ["Y", 0.0422, 0.8213, 0.1909], ["Ga", 0.5425, 0.3271, 0.7483], ["O", 0.3504, 0.9027, 0.4675], ["Ga", 0.5576, 0.2823, 0.2849], ["Ga", 0.5567, 0.665, 0.4031], ["Ga", 0.3081, 0.0997, 0.7963], ["Y", 0.1402, 0.2178, 0.007], ["N", 0.6714, 0.2339, 0.7407], ["O", 0.0789, 0.823, 0.3812], ["O", 0.5414, 0.4713, 0.8121], ["O", 0.4497, 0.3679, 0.6197], ["N", 0.5705, 0.9061, 0.2547], ["Ga", 0.2368, 0.7199, 0.0737], ["O", 0.5647, 0.9657, 0.595], ["O", 0.4736, 0.6936, 0.7451], ["O", 0.9617, 0.4533, 0.1896], ["Y", 0.2939, 0.3474, 0.7303], ["N", 0.7579, 0.4605, 0.6271], ["Ga", 0.0355, 0.0294, 0.8982], ["N", 0.4669, 0.576, 0.1018], ["O", 0.9299, 0.9523, 0.2742], ["Ga", 0.1483, 0.5651, 0.9066], ["N", 0.0494, 0.0497, 0.5318], ["N", 0.1961, 0.0408, 0.8973], ["O", 0.7326, 0.745, 0.7273], ["Y", 0.7735, 0.1625, 0.4041], ["Ga", 0.6076, 0.5352, 0.1486], ["Ga", 0.0447, 0.2094, 0.294], ["Ga", 0.9954, 0.9579, 0.6398], ["N", 0.1104, 0.6334, 0.0534], ["O", 0.0708, 0.5629, 0.3923], ["O", 0.4428, 0.9583, 0.0514], ["Y", 0.8914, 0.0638, 0.1242], ["O", 0.2358, 0.7906, 0.6558], ["Ga", 0.9566, 0.3357, 0.8848], ["Y", 0.5252, 0.0031, 0.4076], ["O", 0.2527, 0.5548, 0.2641], ["O", 0.1712, 0.4073, 0.6036], ["Y", 0.7193, 0.8423, 0.9345], ["Y", 0.429, 0.6031, 0.8947], ["N", 0.4077, 0.3805, 0.341], ["O", 0.0894, 0.6847, 0.8171], ["Y", 0.9539, 0.6959, 0.4589], ["Ga", 0.3878, 0.4898, 0.2143], ["O", 0.7316, 0.9826, 0.4302], ["O", 0.5548, 0.7767, 0.9674], ["O", 0.0469, 0.9621, 0.0589], ["O", 0.0498, 0.4397, 0.9593], ["O", 0.6305, 0.3867, 0.193], ["Y", 0.7663, 0.1818, 0.9009], ["O", 0.7347, 0.1698, 0.0759], ["Ga", 0.7862, 0.3018, 0.6611], ["O", 0.7843, 0.7469, 0.4191], ["Y", 0.4045, 0.276, 0.9996], ["O", 0.2345, 0.166, 0.6613], ["O", 0.984, 0.6091, 0.6298], ["Y", 0.9174, 0.587, 0.0413], ["O", 0.5784, 0.5317, 0.4852], ["O", 0.5725, 0.744, 0.5352], ["O", 0.6425, 0.6544, 0.2669], ["Y", 0.2283, 0.4641, 0.4315], ["N", 0.9595, 0.1681, 0.94], ["Y", 0.2654, 0.75, 0.3801], ["O", 0.8572, 0.7187, 0.9349], ["N", 0.9966, 0.9215, 0.7905], ["Ga", 0.4375, 0.8727, 0.9156], ["N", 0.9463, 0.3454, 0.7285], ["Y", 0.0503, 0.2509, 0.5849], ["O", 0.1295, 0.2822, 0.1838], ["O", 0.6197, 0.1343, 0.3001], ["O", 0.4787, 0.2114, 0.1591], ["O", 0.8245, 0.3641, 0.9614], ["O", 0.6827, 0.0133, 0.869], ["Y", 0.1862, 0.6095, 0.6648], ["Ga", 0.5006, 0.385, 0.475], ["Y", 0.7523, 0.8647, 0.2801], ["Ga", 0.7215, 0.4464, 0.4688], ["O", 0.8667, 0.233, 0.5474], ["Ga", 0.7933, 0.6092, 0.2716], ["N", 0.2464, 0.8184, 0.1932], ["N", 0.8366, 0.5155, 0.3887], ["Y", 0.6141, 0.6033, 0.6749], ["O", 0.3878, 0.1328, 0.4009], ["O", 0.8968, 0.7086, 0.2075], ["Y", 0.5585, 0.0678, 0.7456], ["Y", 0.309, 0.2179, 0.2542], ["Ga", 0.0423, 0.9843, 0.3849], ["O", 0.7587, 0.9339, 0.0971], ["N", 0.2705, 0.527, 0.8162], ["Y", 0.1945, 0.8514, 0.8161], ["N", 0.3121, 0.7745, 0.9495], ["O", 0.2457, 0.2988, 0.8999]]}, "structure_after_r2scan": {"lattice_angstrom": [[12.009, 0.068, -0.086], [0.068, 11.683, -0.035], [-0.086, -0.035, 11.907]], "sites_fractional": [["N", 0.4023, 0.9583, 0.7844], ["Y", 0.7257, 0.8563, 0.5652], ["Y", 0.7982, 0.3387, 0.1374], ["O", 0.7548, 0.5476, 0.1138], ["Y", 0.4242, 0.8316, 0.6326], ["N", 0.4424, 0.2185, 0.8209], ["Y", 0.2582, 0.0561, 0.4975], ["Ga", 0.9105, 0.4827, 0.6543], ["O", 0.4373, 0.7053, 0.3277], ["N", 0.8956, 0.2097, 0.2562], ["N", 0.6381, 0.3109, 0.4354], ["O", 0.918, 0.8329, 0.5867], ["O", 0.2651, 0.6105, 0.5046], ["O", 0.2918, 0.4011, 0.1047], ["N", 0.1549, 0.0845, 0.3233], ["Y", 0.2503, 0.9822, 0.0773], ["Y", 0.9238, 0.7451, 0.7605], ["O", 0.0455, 0.3191, 0.4232], ["O", 0.2758, 0.1606, 0.0902], ["Y", 0.1333, 0.4911, 0.1743], ["Y", 0.5902, 0.0521, 0.1286], ["Ga", 0.9595, 0.4287, 0.3414], ["Y", 0.4674, 0.784, 0.1611], ["Y", 0.0411, 0.8148, 0.1851], ["Ga", 0.5443, 0.3307, 0.7527], ["O", 0.3531, 0.901, 0.4685], ["Ga", 0.5573, 0.2851, 0.2845], ["Ga", 0.5633, 0.6697, 0.403], ["Ga", 0.3062, 0.1012, 0.8045], ["Y", 0.134, 0.2546, 0.0267], ["N", 0.6736, 0.2363, 0.745], ["O", 0.0805, 0.8147, 0.3771], ["O", 0.5513, 0.4782, 0.8107], ["O", 0.4503, 0.3676, 0.6204], ["N", 0.5723, 0.9065, 0.2506], ["Ga", 0.2379, 0.7216, 0.071], ["O", 0.565, 0.9725, 0.5946], ["O", 0.4772, 0.6956, 0.7448], ["O", 0.9506, 0.4498, 0.1806], ["Y", 0.2954, 0.3432, 0.7301], ["N", 0.7611, 0.4619, 0.6234], ["Ga", 0.044, 0.0352, 0.9026], ["N", 0.4641, 0.5725, 0.0999], ["O", 0.9307, 0.9518, 0.2745], ["Ga", 0.153, 0.5609, 0.9122], ["N", 0.0562, 0.0448, 0.5306], ["N", 0.2009, 0.0293, 0.8977], ["O", 0.7348, 0.7505, 0.73], ["Y", 0.7736, 0.1632, 0.4033], ["Ga", 0.6049, 0.5379, 0.1487], ["Ga", 0.0479, 0.2055, 0.3019], ["Ga", 0.9993, 0.9565, 0.6396], ["N", 0.1071, 0.639, 0.0527], ["O", 0.0673, 0.5437, 0.3602], ["O", 0.435, 0.9649, 0.0536], ["Y", 0.893, 0.0625, 0.1245], ["O", 0.241, 0.7887, 0.6591], ["Ga", 0.9576, 0.3341, 0.8811], ["Y", 0.5288, 0.0034, 0.4062], ["O", 0.2631, 0.5673, 0.2731], ["O", 0.1728, 0.4049, 0.6032], ["Y", 0.7186, 0.8356, 0.9314], ["Y", 0.4323, 0.6045, 0.8942], ["N", 0.4097, 0.3803, 0.3377], ["O", 0.0887, 0.6773, 0.8158], ["Y", 0.9529, 0.6914, 0.447], ["Ga", 0.3838, 0.4897, 0.2108], ["O", 0.7289, 0.9836, 0.4279], ["O", 0.554, 0.7802, 0.971], ["O", 0.0448, 0.9618, 0.0595], ["O", 0.0576, 0.4332, 0.9601], ["O", 0.6335, 0.3896, 0.1976], ["Y", 0.7722, 0.1719, 0.8938], ["O", 0.7355, 0.172, 0.0663], ["Ga", 0.7852, 0.3017, 0.6618], ["O", 0.782, 0.7467, 0.4243], ["Y", 0.3924, 0.2812, 0.0007], ["O", 0.2385, 0.1603, 0.6638], ["O", 0.9893, 0.6066, 0.6184], ["Y", 0.9105, 0.5665, 0.0241], ["O", 0.5775, 0.5333, 0.4851], ["O", 0.5758, 0.7492, 0.5365], ["O", 0.6452, 0.6534, 0.267], ["Y", 0.2206, 0.4568, 0.4304], ["N", 0.9663, 0.1754, 0.9455], ["Y", 0.2698, 0.748, 0.3758], ["O", 0.8588, 0.7125, 0.9294], ["N", 0.9953, 0.9264, 0.7921], ["Ga", 0.4341, 0.8766, 0.9188], ["N", 0.9457, 0.3446, 0.7266], ["Y", 0.048, 0.2419, 0.5914], ["O", 0.139, 0.3039, 0.2193], ["O", 0.6224, 0.1355, 0.293], ["O", 0.4742, 0.2167, 0.1564], ["O", 0.834, 0.3843, 0.9595], ["O", 0.6859, 0.0095, 0.8641], ["Y", 0.1867, 0.6051, 0.6665], ["Ga", 0.4996, 0.3861, 0.4761], ["Y", 0.7537, 0.8621, 0.2792], ["Ga", 0.7182, 0.447, 0.4676], ["O", 0.8617, 0.215, 0.5567], ["Ga", 0.7945, 0.6011, 0.263], ["N", 0.2458, 0.8206, 0.1918], ["N", 0.8334, 0.5094, 0.3847], ["Y", 0.6174, 0.6055, 0.6762], ["O", 0.3902, 0.1327, 0.4046], ["O", 0.8958, 0.7095, 0.2205], ["Y", 0.5569, 0.0713, 0.7468], ["Y", 0.3113, 0.2179, 0.2606], ["Ga", 0.047, 0.9779, 0.3838], ["O", 0.7602, 0.9334, 0.0951], ["N", 0.2744, 0.5207, 0.8226], ["Y", 0.1941, 0.8463, 0.8178], ["N", 0.3151, 0.77, 0.9479], ["O", 0.2374, 0.2761, 0.8904]]}, "run_times": ["r²SCAN and HSE06 on the channel's crystal in our DFT code (8 atoms): 8 s on 16 vCPUs (Intel Xeon).", "melt, quench and vibrations of the glass with PET-MAD, 6 runs (115 atoms): 1,914 to 2,595 s each on 4 vCPUs (AMD EPYC).", "r²SCAN relaxation of the glass in our DFT code, 6 runs (115 atoms): 233 to 635 s each on 16 vCPUs (Intel Xeon).", "levels of the glass in our DFT code, once with HSE06 and twice with dielectric-dependent PBE0, 6 runs (115 atoms): 401 to 928 s each on 16 vCPUs (Intel Xeon).", "melt and quench of the insulator on the channel with PET-MAD, 10 runs (282 atoms): 1,161 to 1,772 s each on 16 vCPUs (AMD EPYC).", "r²SCAN relaxation of the stack in our DFT code, 10 runs (378 atoms): 266 to 667 s each on 16 vCPUs (Intel Xeon)."]}